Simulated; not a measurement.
{"formula": "Nd2W3O12", "space_group": "C2/c", "property": "electric field gradients and quadrupole couplings", "method": {"name": "r²SCAN", "program": "our DFT code", "known_error": "In our tests on 74 crystals, 83 quadrupole couplings of various elements lay typically 10% from the measured ones, and within 25% four times in five, though small ones can be far off."}, "notes": ["The gradients are for atoms at rest. Vzz is the tensor's principal value of largest size. A coupling is the size of eQVzz/h, for the isotope's tabulated quadrupole moment Q (Stone, IAEA, INDC(NDS)-0833, 2021). A site's number counts its element's sites in the structure's order.", "Spin–orbit coupling is left out, which can move the gradients at and beside W. In our tests it moved some heavy elements' by next to nothing, and Bi's in Bi₂Se₃ by over half.", "We haven't compared a gradient at W1 and W2 with measurement, so the known error doesn't cover it.", "Any hyperfine field from the 4f moments of Nd is left out.", "The remaining notes are on the crystal's structure and ground state.", "Nd is calculated as trivalent, with its 4f electrons held in the core, so their moment and levels are left out. Its PAW file is pslibrary's, regenerated with an added f projector that was set by agreement with VASP.", "The gap in r²SCAN is usually too narrow, but the 4f levels that are left out, above all Pr's and Tb's, can really lie inside a wide gap, and make the real one narrower still.", "The ground state's values with spin–orbit coupling are our DFT code's without it, plus the changes that VASP finds in r²SCAN, since our DFT code can't add it with our PAW files that hold 4f electrons in the core."], "caution": "Some of these results are doubtful; see the notes after them.", "structure": {"cell": {"a": 7.797, "b": 11.645, "c": 11.599, "beta": 109.7}, "sites": [["Nd", "8f", 0.1795, 0.1265, 0.0943], ["W", "4e", 0, 0.8822, 0.25], ["W", "8f", 0.1555, 0.3556, 0.5489], ["O", "8f", 0.0122, 0.0406, 0.888], ["O", "8f", 0.0696, 0.2993, 0.9605], ["O", "8f", 0.1155, 0.2129, 0.4245], ["O", "8f", 0.1383, 0.4641, 0.4414], ["O", "8f", 0.1935, 0.2058, 0.7807], ["O", "8f", 0.2221, 0.4261, 0.6938]], "relaxed_in": "r²SCAN", "starting_structure": "a measured one from the Crystallography Open Database"}, "values": {"sites": {"Nd": {"Vzz_1e21_V_per_m2": null}, "W1": {"Vzz_1e21_V_per_m2": -22.5, "asymmetry": 0.55}, "W2": {"Vzz_1e21_V_per_m2": 28.6, "asymmetry": 0.71}, "O1": {"Vzz_1e21_V_per_m2": -2.81, "asymmetry": 0.87, "Vzz_axis": "at 81° to its shortest bond (to W)", "isotope": "17O", "quadrupole_coupling_size_MHz": 1.74, "highest_NQR_line_MHz": 0.471}, "O2": {"Vzz_1e21_V_per_m2": 3.53, "asymmetry": 0.19, "Vzz_axis": "towards a neighbouring W", "isotope": "17O", "quadrupole_coupling_size_MHz": 2.18, "highest_NQR_line_MHz": 0.65}, "O3": {"Vzz_1e21_V_per_m2": 2.95, "asymmetry": 0.45, "Vzz_axis": "at 15° to its shortest bond (to W)", "isotope": "17O", "quadrupole_coupling_size_MHz": 1.83, "highest_NQR_line_MHz": 0.529}, "O4": {"Vzz_1e21_V_per_m2": 2.25, "asymmetry": 0.44, "Vzz_axis": "at 18° to its shortest bond (to W)", "isotope": "17O", "quadrupole_coupling_size_MHz": 1.39, "highest_NQR_line_MHz": 0.403}, "O5": {"Vzz_1e21_V_per_m2": 1.92, "asymmetry": 0.4, "Vzz_axis": "towards a neighbouring W", "isotope": "17O", "quadrupole_coupling_size_MHz": 1.19, "highest_NQR_line_MHz": 0.347}, "O6": {"Vzz_1e21_V_per_m2": -1.13, "asymmetry": 0.22, "Vzz_axis": "at 80° to its shortest bond (to W)", "isotope": "17O", "quadrupole_coupling_size_MHz": 0.698, "highest_NQR_line_MHz": 0.208}}}, "ground_state": {"method": "r²SCAN", "program": "our DFT code", "energy_above_hull_meV_per_atom": 0, "magnetic_order_without_4f_moments": "none"}, "notes_on_the_results": {"notes": ["In 10²¹ V/m², Vzz comes out as −5.02 (asymmetry 0.24) at Nd. That isn't given as a value, since the 4f electrons are frozen as a round shell, which leaves out their own gradient.", "By Löwdin's projections, O1's p orbital along the axis of Vzz holds 1.70 electrons, and the two across it 1.61 each on average; O2's p orbital along the axis of Vzz holds 1.56 electrons, and the two across it 1.69 each on average; O3's p orbital along the axis of Vzz holds 1.58 electrons, and the two across it 1.69 each on average. These counts move charge from anions to cations, so they compare only between sites with like neighbours, and to about 0.03 electron. In our tests an imbalance of under 0.2 electron followed the gradient poorly.", "Where the asymmetry is near 1, Vzz's sign and axis say little."]}, "run_times": {"this_property": ["Our DFT code, r²SCAN single point with electric field gradients (34 atoms, 96 k-points): 22 s on 16 vCPUs (AMD EPYC).", "Our DFT code, r²SCAN single point (34 atoms, 96 k-points): 26 s on 16 vCPUs (AMD EPYC).", "Together these used 13 vCPU-minutes."]}}